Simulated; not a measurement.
{"formula": "AgMnS2", "space_group": "P6_3/mmc", "property": "relaxed structure and formation energy", "method": {"name": "r²SCAN", "program": "dft", "known_error": "On magnetic metals in our tests, it missed measured formation enthalpies by 0.08 eV per atom and volumes by 2% on average. Its competing phases and elements may have used any of our builds. Put on one zero, their energies agreed within 0.13 meV per atom in nine of ten, but about one magnetic run in fifty ended in another state."}, "notes": ["A learned potential took the relaxation's first steps, and DFT finished it. No distortion of lower symmetry was looked for, except any that an order of spins or orbitals brings, so the crystal may be unstable against one.", "The hull is built from a list of measured and predicted phases of these elements, in the same method. Most of those were relaxed by a learned potential and then loosely by DFT, which in a few left the potential's cell as it was.", "In our tests the cohesive energies of 22 transition metals missed by 0.4 eV per atom on average, and a compound carries its elements' errors in proportion.", "The states at the Fermi level are averaged over about 0.1 eV.", "The formation energy is relative to fcc Ag, antiferromagnetic δ-Mn (lower in r²SCAN than its usual form) and orthorhombic S₈.", "Without a U, r²SCAN can turn an insulating sulfide or selenide with moments into a metal, as r²SCAN did GaV₄S₈ in our tests, though most such metals had no gap in HSE06 either.", "r²SCAN can give a metal moments that are too large, or that the real one lacks, and can choose the wrong order."], "caution": "Some of these results are doubtful; see the notes after them.", "structure": {"cell": {"a": 3.55, "c": 14.707}, "sites": [["Ag", "2c", "1/3", "2/3", 0.25], ["Mn", "2a", 0, 0, 0], ["S", "4f", "1/3", "2/3", 0.0895]], "relaxed_in": "r²SCAN", "before_relaxation": {"source": "a calculated one from the Alexandria database", "space_group": "P6_3/mmc", "cell": {"a": 3.324, "c": 14.907}, "sites": [["Ag", "2c", "1/3", "2/3", 0.25], ["Mn", "2a", 0, 0, 0], ["S", "4f", "1/3", "2/3", 0.0872]]}}, "values": {"formation_energy_eV_per_atom": -0.592, "energy_above_hull_meV_per_atom": 32, "cohesive_energy_eV_per_atom": 3.59, "band_gap_eV": 0.0, "states_at_fermi_level_per_eV_per_atom": 0.5, "unenhanced_sommerfeld_coefficient_mJ_per_K2_per_mol_of_atoms": 1.18, "density_g_per_cm3": 4.69, "volume_Å3_per_atom": 20.07, "magnetic_order": "antiferromagnetic", "kind_of_order_is_decided_in_this_method": false, "net_moment_μB_per_formula_unit": 0.0, "dimensions_of_bonding": 3, "is_polar": false, "nearest_neighbours_Å": {"Ag–S": 2.36, "Mn–S": 2.44}, "neighbours": {"Ag": "2 S at 2.36 Å (180° apart)", "Mn": "6 S at 2.44 Å [MnS₆ octahedron, angles 86 to 94°]", "S": "1 Ag at 2.36 Å and 3 Mn at 2.44 Å"}, "shortest_distances_of_other_pairs_Å": {"Ag–Ag": 3.55, "Mn–Mn": 3.55}, "lowest_mixture_of_other_formulas": [{"formula": "AgMn2S4", "space_group": "Fd-3m", "share_of_atoms": 0.583, "formation_energy_eV_per_atom": -0.697, "structure_is_by_analogy": true}, {"formula": "Ag2S", "space_group": "Cmcm", "share_of_atoms": 0.25, "formation_energy_eV_per_atom": -0.125, "structure_is_from": "the Materials Project"}, {"formula": "MnS", "space_group": "F-43m", "share_of_atoms": 0.167, "formation_energy_eV_per_atom": -1.12, "structure_is_from": "the Materials Project"}], "energy_above_that_mixture_meV_per_atom": 32}, "notes_on_the_results": {"notes": ["Through its 6 S, Mn shares edges with 6 Mn. That count leaves out Ag.", "The MnS in the mixture lies 45 meV per atom below its usual form, which is in space group Fm-3m (COD 9008675).", "Another structure of this formula, one from Alexandria in space group C2/m, lies 4 meV per atom below the crystal, which counts as a tie, and its volume is about 2% smaller.", "The magnetic order is undecided, since the lowest states are too close to rank with confidence.", "The Mn ions lie on a symmetry axis and, by a rough count from the net moment, may have their d level partly filled, and no run started from a Jahn–Teller distortion that alternates from ion to ion. So r²SCAN could have missed a gap that needs such a distortion, or an order of the orbitals or charges."]}, "run_times": {"relaxation_and_ground_state": ["The learned potential PET-OMat, first guess at the structure, which DFT may not use (8 atoms): 12 s on 4 vCPUs (AMD EPYC).", "r²SCAN single point, 10 runs (8 atoms, spin-polarised): from 9 s (128 k-points, light settings) to 24 s (784 k-points) on 4 vCPUs (AMD EPYC), summing to 2.1 min.", "r²SCAN single point, 8 runs (spin-polarised): from 10 s (8 atoms, 784 k-points) to 29 s (32 atoms, 108 k-points, light settings) on 16 vCPUs (AMD EPYC), summing to 2.5 min.", "r²SCAN relaxation, 4 runs (spin-polarised): from 8 s (8 atoms, 363 k-points, 5 steps) to 32 s (16 atoms, 120 k-points, 7 steps) on 16 vCPUs (AMD EPYC), summing to 62 s.", "r²SCAN single point with band energies (8 atoms, 784 k-points, bands at 211 k-points, spin-polarised): 13 s on 16 vCPUs (AMD EPYC).", "Together these used 70 vCPU-minutes."]}}